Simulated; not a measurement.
{"formula": "MnPdPt2", "space_group": "P4/mmm", "property": "optical response and colour of a metal", "method": {"name": "r²SCAN", "program": "dft", "known_error": "In our tests on 21 metals, its reflectance near 633 nm missed the measured one by 4 percentage points in the median, but by 19 to 28 in copper, TiN and AuAl₂, and in an earlier test by 38 in VN."}, "notes": ["The spectrum is that of independent particles, without local fields or spin–orbit coupling. The free electrons' damping isn't calculated, but taken as 0.1 eV. The transitions between bands are smeared by 0.1 eV, and their lifetimes, which would smooth peaks and dips, are left out.", "A reflectance is a flat surface's at normal incidence, and the colour is that of its mirror reflection in daylight. They and ε are means over polarisations. The film is free-standing and has that mean ε, and the sunlight is AM1.5G. The sphere is far smaller than the wavelength, and a value for a range is a mean over photon energy. The dip is the lowest clear local minimum from 390 to 750 nm, and its place is only rough.", "These are the figures of the magnetic order that is given, and can change much with that order. The plasma energy and colour can be far off if the moments are false.", "The lowest plasmon is taken as the first energy at which ε₁ rises through zero with an ε₂ under 2, or under 5 if that zero is sharp.", "The remaining notes are on the crystal's structure and ground state.", "r²SCAN can give a metal moments that are too large, or that the real one lacks, and can choose the wrong order."], "values": {"unscreened_plasma_energy_of_free_electrons_eV": 6.35, "least_unscreened_plasma_energy_over_polarisations_eV": 5.9, "polarisation_of_plasmon_and_onset": "across c", "lowest_plasmon_eV": null, "interband_onset_eV": null, "reflectance_percent": {"450 nm": 63, "550 nm": 59, "633 nm": 59, "650 nm": 60}, "permittivity_at_633_nm": {"ε1": -3.4, "ε2": 22}, "dip_in_reflectance": {"wavelength_nm": 600, "reflectance_percent": 58}, "interband_ε2": {"0.5 eV": 40, "0.75 eV": 33, "1 eV": 33, "1.25 eV": 32, "1.5 eV": 30, "2 eV": 22, "3 eV": 16, "5 eV": 5.0}, "plasmonic_quality_−ε1/ε2_at_633_nm": 0.15, "colour_CIELAB": {"L*": 81, "a*": 0, "b*": -3, "C*": 3}, "sunlight_absorbed_by_an_opaque_piece_percent": 34, "daylight_through_a_10_nm_film_percent": 17, "width_of_hyperbolic_range_eV": 0.0, "absorption_of_a_small_sphere_in_water_um2_per_um3": {"400 to 700 nm": 12, "700 to 1350 nm": 4.4}, "mean_interband_ε2_from_800_to_2500_nm": 33}, "structure": {"cell": {"a": 3.899, "c": 3.918}, "sites": [["Mn", "1a", 0, 0, 0], ["Pd", "1c", 0.5, 0.5, 0], ["Pt", "2e", 0, 0.5, 0.5]], "relaxed_in": "r²SCAN", "starting_structure": "a calculated one from the Alexandria database"}, "ground_state": {"method": "r²SCAN", "program": "dft", "energy_above_hull_meV_per_atom": 0, "magnetic_order": "ferromagnetic"}, "notes_on_the_results": {"notes": ["The free electrons' plasma energy is 6.35 eV (6.6 across c and 5.9 along c). The plasmon is given for light polarised across c, where the crystal conducts best. That polarisation's ε₁ first rises through zero at 8.37 eV, but with an ε₂ of 2.8 that is too damped to count as a plasmon. With such a loss a zero counts only if its width is under a fifth of its energy, and this one's width is 6.16 eV. That polarisation has no plasmon up to 24 eV.", "For light polarised across c, the ε₂ of the transitions between bands is already over 1 at 0.3 eV, the lowest energy that is looked at, so no onset is given.", "At 633 nm, by axis, ε is −6.7 + 21i across c and 3.4 + 25i along c. Depending on the polarisation, it reflects 61% across c and 55% along c, a contrast of 6 points.", "The absorption of a small sphere of it in water has no strong, clear peak between 0.5 and 5 eV, but rises to 106 μm² per μm³ by 5 eV. The sphere's plasmon needs ε₁ near −3.5 and a small ε₂.", "From 1.78 eV to 2.23 eV, ε₁ is negative for one polarisation and positive for another. But to count as hyperbolic it has to be larger in size than ε₂ in both, and no such range is 0.05 eV wide. Within that stretch it comes nearest at 2.07 eV, where ε is −4.5 + 20i across c and 6.0 + 28i along c."]}, "run_times": {"this_property": ["r²SCAN single point with independent-particle optics (4 atoms, 3,456 k-points, 39 empty bands, k·p interpolation between the k-points, spin-polarised): 15 min on 4 vCPUs (AMD EPYC)."]}}